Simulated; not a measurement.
{"formula": "CoSnSb", "space_group": "F-43m", "property": "Bader charges", "method": {"name": "r²SCAN, with Bader's analysis of the density", "program": "our DFT code", "known_error": "In our tests on over 100 crystals, our DFT code's and VASP's mean charges of an element differed by 0.01 e in the median, and by about 0.3 e at most, in perchlorates, where our DFT code's match a calculation with all the electrons."}, "notes": ["A Bader charge is not an oxidation state: in a salt it's usually smaller, and in an alloy it also counts how the atoms share the space.", "Our own script averages the atoms' charges, and gives any maximum of the density on a bond between two like atoms of a non-metal or metalloid to those atoms.", "Electrons between the atoms, as in an electride, count as an atom's unless the density has a maximum there.", "The values leave out spin–orbit coupling.", "The remaining notes are on the crystal's structure and ground state.", "r²SCAN puts the magnetic metals Cr, Fe and Co too low in energy beside many of their compounds, so one that has been made can seem unstable, most of all where that element is among its competing phases. r²SCAN puts grey tin, the reference for Sn, about 0.1 eV per atom too far below white tin, the metal (against the real difference in Mehl et al., arXiv:2010.07168). So a metal's formation energy can be about 0.1 eV too high for each Sn atom, as our fit to measured intermetallics also finds, with a wide scatter. That changes its energy above the hull only where elemental Sn is a competing phase."], "structure": {"cell": {"a": 6.187}, "sites": [["Co", "4a", 0, 0, 0], ["Sn", "4c", 0.25, 0.25, 0.25], ["Sb", "4d", 0.75, 0.75, 0.75]], "relaxed_in": "r²SCAN", "starting_structure": "a calculated one from the Open Quantum Materials Database"}, "values": {"mean_charges_e": {"Co": -0.36, "Sn": 0.41, "Sb": -0.05}, "mean_basin_volumes_Å3": {"Co": 14.2, "Sn": 20.8, "Sb": 24.1}}, "ground_state": {"method": "r²SCAN", "program": "our DFT code", "energy_above_hull_meV_per_atom": 149, "magnetic_order": "none"}, "run_times": {"this_property": ["Our DFT code, r²SCAN single point with Bader charges (3 atoms, 15×15×15 k-mesh): 15 s on 4 vCPUs (Intel Xeon)."]}}